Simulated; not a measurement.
{"formula": "CsTlHI3", "space_group": "Cmcm", "property": "Bader charges", "method": {"name": "r²SCAN+rVV10, with Bader's analysis of the density", "program": "our DFT code", "known_error": "In our tests on over 100 crystals, our DFT code's and VASP's mean charges of an element differed by 0.01 e in the median, and by about 0.3 e at most, in perchlorates, where our DFT code's match a calculation with all the electrons."}, "notes": ["Sites are numbered by element in the order of the structure's list, and are given only where an element's atoms differ by 0.05 e or more.", "A Bader charge is not an oxidation state: in a salt it's usually smaller, and in an alloy it also counts how the atoms share the space.", "Our own script averages the atoms' charges, and gives any maximum of the density on a bond between two like atoms of a non-metal or metalloid to those atoms.", "The values leave out spin–orbit coupling.", "The remaining notes are on the crystal's structure and ground state.", "Without spin–orbit coupling, the gap in r²SCAN+rVV10 of a halide of Tl or Pb is typically about 10% too narrow.", "With spin–orbit coupling a gap in r²SCAN+rVV10 is usually too narrow, so it needn't be nearer the real one than the gap without."], "values": {"mean_charges_e": {"Cs": 0.82, "Tl": 0.6, "H": 0.1, "I": -0.51}, "charges_of_unlike_sites_e": {"I1": -0.69, "I2": -0.42}, "mean_basin_volumes_Å3": {"Cs": 41.1, "Tl": 34.9, "H": 5.6, "I": 56.8}}, "structure": {"cell": {"a": 5.358, "b": 17.228, "c": 11.272}, "sites": [["Cs", "4c", 0, 0.2526, 0.25], ["Tl", "4a", 0, 0, 0], ["H", "4c", 0, 0.6251, 0.25], ["I", "4c", 0, 0.8984, 0.25], ["I", "8f", 0, 0.3712, 0.5794]], "relaxed_in": "r²SCAN+rVV10", "starting_structure": "a calculated one from the Alexandria database"}, "ground_state": {"method": "r²SCAN+rVV10", "program": "our DFT code", "energy_above_hull_meV_per_atom": 80, "magnetic_order": "none"}, "notes_on_the_results": {"notes": ["The basins leave out 3% of the cell, where the density is under 0.001 electrons per bohr³."]}, "run_times": {"this_property": ["Our DFT code, r²SCAN+rVV10 single point with Bader charges (12 atoms, 96 k-points): 71 s on 4 vCPUs (Intel Xeon)."]}}